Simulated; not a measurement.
{"formula": "BaIn2Se4", "space_group": "I422", "property": "refractive index and optical absorption", "method": {"name": "r²SCAN+rVV10 by independent particles, moved to HSE06's gap, without excitons, local fields, phonons or spin–orbit coupling", "program": "dft", "known_error": "In our tests on 54 crystals with direct gaps over 1.2 eV, it missed the refractive index measured below the gap by 3% on average, while Abbe numbers were about a quarter too high, and absorption near the edge was often only half the measured."}, "notes": ["The onsets share the error of HSE06's gap. In our tests on 150 semiconductors to which it gave 1 to 4 eV, HSE06 missed the measured gap by 0.3 eV on average, and was up to about 1 eV too narrow in ionic ones.", "The remaining notes are on the crystal's structure and ground state.", "The gap in r²SCAN+rVV10 is typically 20 to 30% too narrow, by our tests."], "caution": "Some of these results are doubtful; see the notes after them.", "structure": {"cell": {"a": 8.036, "c": 6.711}, "sites": [["Ba", "2a", 0, 0, 0], ["In", "4c", 0, 0.5, 0], ["Se", "8j", 0.1755, 0.6755, 0.25]], "relaxed_in": "r²SCAN+rVV10", "starting_structure": "a calculated one from the Alexandria database"}, "values": {"refractive_index_at_long_wavelengths": 2.45, "electronic_permittivity": 5.98, "refractive_index_at_589_nm": 2.63, "refractive_index_at_589_nm_by_polarisation": {"across c": 2.55, "along c": 2.79}, "birefringence_at_long_wavelengths": 0.185, "birefringence_at_589_nm": 0.235, "abbe_number": 9.3, "onset_of_direct_absorption_at_1_per_μm_eV": 2.92, "onset_above_band_gap_eV": 0.05, "onset_of_direct_absorption_at_10_per_μm_eV": 3.39, "direct_absorption_at_589_nm_per_μm": 0, "efficiency_of_an_ideal_solar_cell_0.5_μm_thick_by_direct_absorption_percent": 5.5}, "ground_state": {"method": "r²SCAN+rVV10", "program": "dft", "energy_above_hull_meV_per_atom": 28, "magnetic_order": "none"}, "notes_on_the_results": {"notes": ["Every transition is moved up by 0.45 eV, which makes the least direct gap 2.88 eV, as in HSE06. That is also its band gap, to within 0.02 eV.", "The transition across r²SCAN+rVV10's least direct gap, at Γ, is allowed: its Kane energy 2|p|²/m is 4.78 eV, as a mean over polarisations (7.2 across c and 0.00 along c). That is summed over the 2 transitions within about 0.03 eV of the lowest. Another strong transition lies only 0.10 eV higher, and isn't counted.", "Some polarisation reaches 1 per μm at 2.90 eV, and at 2.99 eV all of them do, a spread of 0.09 eV. By axis, it is first reached at 2.90 eV across c and 2.99 eV along c.", "Up to 10 eV, the mean ε₂, smoothed by 0.1 eV, has peaks of 5.8 at 3.8 eV, 8.4 at 4.5 eV and 9.2 at 6.2 eV.", "Sunlight (AM1.5G) offers 2.7 mA/cm² above the band gap of 2.86 eV, of which a film 500 nm thick on a mirror, with no reflection at its front, absorbs 2.3. With only the radiative loss of a perfect absorber with that gap, a film's efficiency would be 5.5%.", "Spin–orbit coupling, which is left out, narrows the least direct gap by 0.16 eV, and may move the onsets by as much. The Abbe number would be lower, with the edge so near to blue light.", "The remaining notes are on the crystal's structure and ground state.", "The crystal lies 28 meV per atom above another structure of this formula, one from the Materials Project in space group Fddd."]}, "run_times": {"this_property": ["HSE06 single point with band energies (7 atoms, 45 k-points, bands at 7 k-points): 19 s on 16 vCPUs (AMD EPYC).", "r²SCAN+rVV10 single point with independent-particle optics (7 atoms, 5×5×5 k-mesh, 94 bands, k·p interpolation between the k-points): 43 s on 4 vCPUs (AMD EPYC).", "r²SCAN+rVV10 single point with independent-particle optics (7 atoms, 5×5×5 k-mesh, 1 k-point for the optics, 19 empty bands): 19 s on 4 vCPUs (AMD EPYC).", "Together these used 9.2 vCPU-minutes."]}}